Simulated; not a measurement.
{"material": "BaTiO₃/PbTiO₃ on LaAl₀.₇₅In₀.₂₅O₃(001)", "family": "junctions of perovskite oxides", "design": {"substrate": "LaAl0.75In0.25O3", "face": "001", "first": "BaTiO3", "second": "PbTiO3"}, "junction": "BaTiO₃/PbTiO₃ on LaAl₀.₇₅In₀.₂₅O₃(001)", "structure": "perovskite", "substrate": "LaAl₀.₇₅In₀.₂₅O₃", "face": "(001)", "method": {"program": "dft", "version": "0.2.0 for most permittivities and relaxations of superlattices", "settings": "PAW at 520 eV. Each layer is relaxed in r²SCAN as a strained bulk crystal. Its band edges are those of a dielectric-dependent hybrid, which is PBE0 with its share of exact exchange set once to the inverse of the layer's electronic permittivity in r²SCAN. r²SCAN adds the shifts from a finer k-mesh and from spin–orbit coupling. The potentials at the atoms of an r²SCAN superlattice line up the two layers, whose middles are held while the interfaces relax, and the barriers are the mean of its two interfaces'."}, "check_against_measurements": {"summary": "The barrier for holes was compared with five measured junctions (Schafranek et al., 2011; Treske et al., 2015; Baniecki et al., 2017; Kim et al., 2019; Hoffmann et al., 2026), which are too few for a verdict. Two of the five are photoemission values that their authors think 0.3 and 0.4 eV too small, and two more junctions were left out since laboratories disagree. Its mean error was 0.58 eV in a value, more than the measured values' mean size of 0.34 eV, and 0.43 eV in a change between two junctions, which beats predicting no change (0.73 eV) only through one of the five. Two barriers calculated as 1.1 eV were measured as 0.16 and 0.30 eV, and one calculated as −0.54 eV as 0.15 eV. HSE06, which hadn't been chosen beforehand, did better on the same five, with 0.37 eV in a value and 0.16 eV in a change. The barrier for electrons did worse than predicting no change, with a mean error of 1.2 eV on six junctions, whose values were derived from valence offsets and gaps, or from tunnelling fits that their authors call underestimates (Kim et al., 2017 and 2019; Cho et al., 2021). Alloys and the gaps are unchecked.", "properties": {"barrier for holes": {"bar": "missed, with too few cases, an error in a change of 0.43 eV, against a bar of 0.35 and 0.73 for predicting no change, and an error in a value of 0.58 eV, against a bar of 0.17", "least_change_taken_as_resolved": "0.75 eV"}}, "failed": {"barrier for electrons": "an error in a change of 0.83 eV, against a bar of 0.13 and 0.27 for predicting no change"}}, "warnings": "An alloy is one small ordered cell, the interfaces are undoped, and the atoms don't vibrate. Whether a layer could be grown, or would relax its strain, separate or take another structure, is untested. Each bulk layer keeps a centre of inversion, so a ferroelectric is calculated unpolarised. The superlattice's free planes can polarise. In five junctions with a titanate, barring their moves in the plane changed the r²SCAN line-up by up to 0.05 eV. Relaxed in the DFT code's r²SCAN, eleven alloys' lattice constants lay from 0.1% below to 0.8% above the interpolated ones, so an alloy's strains can be out by that much. Two B cations in equal amounts are in rock-salt order, whose gap may be far from a random alloy's. The layers share an AO plane at one interface and a BO₂ plane at the other, and the barriers are the mean of the two. Those planes leave no charge even where the cations' valences differ, so any electron gas is left out.", "definitions": "The barrier for electrons is the second layer's conduction edge less the first's, and that for holes is the first's valence edge less the second's. Of the four methods, the last is the result, and the only one that the check against measurements speaks of. The substrate only sets the lattice in the plane. Strain is positive under tension, against a lattice that in an alloy is interpolated linearly between calculated ones.", "barriers_from_the_first_layer_into_the_second_eV": {"r²SCAN": {"electrons": 0.14, "holes": -0.558}, "HSE06": {"electrons": 0.219, "holes": -0.9}, "dielectric-dependent hybrid": {"electrons": 0.086, "holes": -0.932}, "that hybrid with spin–orbit coupling": {"electrons": 0.064, "holes": -0.926}}, "calculated_alignment": "between straddling and staggered, as one barrier is under 0.1 eV", "layers": [{"material": "BaTiO₃", "is_an_ordered_model_of_an_alloy": false, "strains_along_the_cell_vectors_in_the_plane_percent": [-2.96, -2.96], "principal_strains_in_the_plane_percent": [-2.96, -2.96], "strain_along_the_growth_percent": 2.32, "mean_bonds_A": {"Ti–O": 1.973}, "mean_B_O_B_angles_degrees": {"in the plane": 180.0, "across the plane": 180.0}, "electronic_permittivity_r2scan": 5.99, "share_of_exact_exchange": 0.167, "orbitals_of_the_edges_r2scan": {"valence": {"O 2p": 1.0}, "conduction": {"Ti 3d": 1.0}}, "gap_eV": {"r²SCAN": 2.147, "HSE06": 3.22, "dielectric-dependent hybrid": 3.209, "that hybrid with spin–orbit coupling": 3.198}, "structure_before_relaxing_A": {"symbols": ["O", "O", "O", "O", "O", "O", "O", "O", "O", "O", "O", "O", "Ti", "Ti", "Ti", "Ti", "Ba", "Ba", "Ba", "Ba"], "cell": [[5.482, 0.0, 0.0], [0.0, 5.482, 0.0], [0.0, 0.0, 8.133128]], "positions": [[1.23345, 1.50755, -0.203351], [3.97445, 1.23345, 0.203351], [1.50755, 4.24855, -0.203351], [4.24855, 3.97445, 0.203351], [0.274069, 0.0, 2.033282], [2.466931, 2.741, 2.033282], [1.23345, 1.50755, 4.269915], [3.97445, 1.23345, 3.863213], [1.50755, 4.24855, 4.269915], [4.24855, 3.97445, 3.863213], [-0.274069, 0.0, 6.099846], [3.015069, 2.741, 6.099846], [0.0, 0.0, 0.0], [2.741, 2.741, 0.0], [0.0, 0.0, 4.066564], [2.741, 2.741, 4.066564], [2.741, 0.0, 2.033282], [0.0, 2.741, 2.033282], [2.741, 0.0, 6.099846], [0.0, 2.741, 6.099846]]}, "structure_after_relaxing_A": {"symbols": ["O", "O", "O", "O", "O", "O", "O", "O", "O", "O", "O", "O", "Ti", "Ti", "Ti", "Ti", "Ba", "Ba", "Ba", "Ba"], "cell": [[5.482, 0.0, 0.0], [0.0, 5.482, 0.0], [0.0, 0.0, 8.173505]], "positions": [[1.370461, 1.370534, 8.173426], [4.111461, 1.370466, 7.9e-05], [1.370539, 4.111534, 8.173426], [4.111539, 4.111466, 7.9e-05], [-0.000207, 0.000124, 2.043376], [2.741207, 2.741124, 2.043376], [1.370461, 1.370534, 4.086831], [4.111461, 1.370466, 4.086674], [1.370539, 4.111534, 4.086831], [4.111539, 4.111466, 4.086674], [5.482207, -0.000124, 6.130129], [2.740793, 2.740876, 6.130129], [-0.0, -0.0, 0.0], [2.741, 2.741, 0.0], [-0.0, -0.0, 4.086753], [2.741, 2.741, 4.086753], [2.740824, 5.7e-05, 2.043376], [0.000176, 2.741057, 2.043376], [2.741176, -5.7e-05, 6.130129], [-0.000176, 2.740943, 6.130129]]}}, {"material": "PbTiO₃", "is_an_ordered_model_of_an_alloy": false, "strains_along_the_cell_vectors_in_the_plane_percent": [-1.47, -1.47], "principal_strains_in_the_plane_percent": [-1.47, -1.47], "strain_along_the_growth_percent": 1.47, "mean_bonds_A": {"Ti–O": 1.963}, "mean_B_O_B_angles_degrees": {"in the plane": 169.3, "across the plane": 179.7}, "electronic_permittivity_r2scan": 7.59, "share_of_exact_exchange": 0.132, "orbitals_of_the_edges_r2scan": {"valence": {"O 2p": 0.722, "Pb 6s": 0.275}, "conduction": {"Ti 3d": 0.999}}, "gap_eV": {"r²SCAN": 1.73, "HSE06": 2.538, "dielectric-dependent hybrid": 2.364, "that hybrid with spin–orbit coupling": 2.336}, "structure_before_relaxing_A": {"symbols": ["O", "O", "O", "O", "O", "O", "O", "O", "O", "O", "O", "O", "Ti", "Ti", "Ti", "Ti", "Pb", "Pb", "Pb", "Pb"], "cell": [[5.482, 0.0, 0.0], [0.0, 5.482, 0.0], [0.0, 0.0, 7.939413]], "positions": [[1.23345, 1.50755, -0.198477], [3.97445, 1.23345, 0.198477], [1.50755, 4.24855, -0.198477], [4.24855, 3.97445, 0.198477], [0.274111, 0.0, 1.984853], [2.466889, 2.741, 1.984853], [1.50755, 1.23345, 4.168184], [4.24855, 1.50755, 3.771229], [1.23345, 3.97445, 4.168184], [3.97445, 4.24855, 3.771229], [-0.274111, 0.0, 5.95456], [3.015111, 2.741, 5.95456], [0.0, 0.0, 0.0], [2.741, 2.741, 0.0], [0.0, 0.0, 3.969707], [2.741, 2.741, 3.969707], [2.741, 0.0, 1.984853], [0.0, 2.741, 1.984853], [2.741, 0.0, 5.95456], [0.0, 2.741, 5.95456]]}, "structure_after_relaxing_A": {"symbols": ["O", "O", "O", "O", "O", "O", "O", "O", "O", "O", "O", "O", "Ti", "Ti", "Ti", "Ti", "Pb", "Pb", "Pb", "Pb"], "cell": [[5.482, 0.0, 0.0], [0.0, 5.482, 0.0], [0.0, -0.00125, 7.985066]], "positions": [[1.242185, 1.497575, 7.981801], [3.983185, 1.242174, 0.003265], [1.498815, 4.238575, 7.981801], [4.239815, 3.983174, 0.003265], [0.005169, -0.000313, 1.996267], [2.735831, 2.740687, 1.996267], [1.498815, 1.241549, 3.995798], [4.239815, 1.498201, 3.989268], [1.242185, 3.982549, 3.995798], [3.983185, 4.239201, 3.989268], [5.476831, -0.000938, 5.9888], [2.746169, 2.740062, 5.9888], [0.0, 0.0, -0.0], [2.741, 2.741, 0.0], [0.0, -0.000625, 3.992533], [2.741, 2.740375, 3.992533], [2.740327, -0.000313, 1.996267], [0.000673, 2.740687, 1.996267], [2.741673, -0.000938, 5.9888], [-0.000673, 2.740062, 5.9888]]}}], "superlattice": {"thicknesses_A": {"BaTiO₃": 22.5, "PbTiO₃": 26.0}, "atoms_held": [1, 3, 6, 8, 11, 14, 17, 20, 23, 26, 29, 31, 34, 36, 39, 42, 45, 48, 51, 53, 56, 59, 63, 66, 70, 73, 76, 79, 82, 85, 89, 92, 95, 98, 102, 105, 108, 111, 115, 118], "structure_before_relaxing_A": {"symbols": ["O", "O", "O", "O", "O", "O", "O", "O", "O", "O", "O", "O", "O", "O", "O", "O", "O", "O", "O", "O", "O", "O", "O", "O", "O", "O", "O", "O", "O", "O", "O", "O", "O", "Ti", "Ti", "Ti", "Ti", "Ti", "Ti", "Ti", "Ti", "Ti", "Ti", "Ti", "Ba", "Ba", "Ba", "Ba", "Ba", "Ba", "Ba", "Ba", "Ba", "Ba", "Ba", "O", "O", "O", "O", "O", "O", "O", "O", "O", "O", "O", "O", "O", "O", "O", "O", "O", "O", "O", "O", "O", "O", "O", "O", "O", "O", "O", "O", "O", "O", "O", "O", "O", "O", "O", "O", "O", "O", "O", "Ti", "Ti", "Ti", "Ti", "Ti", "Ti", "Ti", "Ti", "Ti", "Ti", "Ti", "Ti", "Ti", "Pb", "Pb", "Pb", "Pb", "Pb", "Pb", "Pb", "Pb", "Pb", "Pb", "Pb", "Pb", "Pb"], "cell": [[5.482, 0.0, 0.0], [0.0, 5.482, 0.0], [0.0, -0.004062, 48.428603]], "positions": [[1.370461, 1.366471, 48.428524], [1.370461, 1.370534, 8.173426], [1.370461, 1.370534, 16.346931], [4.111461, 1.370466, 8.173584], [4.111461, 1.370466, 16.347089], [1.370539, 4.107472, 48.428524], [1.370539, 4.111534, 8.173426], [1.370539, 4.111534, 16.346931], [4.111539, 4.111466, 8.173584], [4.111539, 4.111466, 16.347089], [5.481793, 0.000124, 2.043376], [5.481793, 0.000124, 10.216881], [5.481793, 0.000124, 18.390386], [2.741207, 2.741124, 2.043376], [2.741207, 2.741124, 10.216881], [2.741207, 2.741124, 18.390386], [1.370461, 1.370534, 4.086831], [1.370461, 1.370534, 12.260336], [1.370461, 1.370534, 20.433841], [4.111461, 1.370466, 4.086674], [4.111461, 1.370466, 12.260179], [4.111461, 1.370466, 20.433684], [1.370539, 4.111534, 4.086831], [1.370539, 4.111534, 12.260336], [1.370539, 4.111534, 20.433841], [4.111539, 4.111466, 4.086674], [4.111539, 4.111466, 12.260179], [4.111539, 4.111466, 20.433684], [0.000207, -0.000124, 6.130129], [0.000207, -0.000124, 14.303634], [2.740793, 2.740876, 6.130129], [2.740793, 2.740876, 14.303634], [2.740793, 2.740876, 22.477139], [0.0, 0.0, -0.0], [0.0, 0.0, 8.173505], [0.0, 0.0, 16.34701], [2.741, 2.741, 8.173505], [2.741, 2.741, 16.34701], [0.0, 0.0, 4.086753], [0.0, 0.0, 12.260258], [0.0, 0.0, 20.433763], [2.741, 2.741, 4.086753], [2.741, 2.741, 12.260258], [2.741, 2.741, 20.433763], [2.740824, 5.7e-05, 2.043376], [2.740824, 5.7e-05, 10.216881], [2.740824, 5.7e-05, 18.390386], [0.000176, 2.741057, 2.043376], [0.000176, 2.741057, 10.216881], [0.000176, 2.741057, 18.390386], [2.741176, -5.7e-05, 6.130129], [2.741176, -5.7e-05, 14.303634], [5.481824, 2.740943, 6.130129], [5.481824, 2.740943, 14.303634], [5.481824, 2.740943, 22.477139], [1.242185, 1.498513, 24.47014], [1.242185, 1.497263, 32.455206], [1.242185, 1.496013, 40.440272], [3.983185, 1.241862, 24.47667], [3.983185, 1.240612, 32.461736], [3.983185, 1.239362, 40.446802], [3.983185, 1.242174, 0.003265], [1.498815, 4.239513, 24.47014], [1.498815, 4.238263, 32.455206], [1.498815, 4.237013, 40.440272], [4.239815, 3.982862, 24.47667], [4.239815, 3.981612, 32.461736], [4.239815, 3.980362, 40.446802], [4.239815, 3.983174, 0.003265], [0.005169, -0.000625, 26.469672], [0.005169, -0.001875, 34.454738], [0.005169, -0.003125, 42.439804], [2.735831, 2.740375, 26.469672], [2.735831, 2.739125, 34.454738], [2.735831, 2.737875, 42.439804], [1.498815, 1.241237, 28.469203], [1.498815, 1.239987, 36.454269], [1.498815, 1.238737, 44.439335], [4.239815, 1.497889, 28.462673], [4.239815, 1.496639, 36.447739], [4.239815, 1.495389, 44.432805], [1.242185, 3.982237, 28.469203], [1.242185, 3.980987, 36.454269], [1.242185, 3.979737, 44.439335], [3.983185, 4.238889, 28.462673], [3.983185, 4.237639, 36.447739], [3.983185, 4.236389, 44.432805], [5.476831, -0.0, 22.477139], [5.476831, -0.00125, 30.462205], [5.476831, -0.0025, 38.447271], [5.476831, -0.00375, 46.432337], [2.746169, 2.73975, 30.462205], [2.746169, 2.7385, 38.447271], [2.746169, 2.73725, 46.432337], [-0.0, -0.000312, 24.473405], [-0.0, -0.001562, 32.458471], [-0.0, -0.002812, 40.443537], [2.741, 2.740688, 24.473405], [2.741, 2.739438, 32.458471], [2.741, 2.738188, 40.443537], [2.741, 2.741, -0.0], [-0.0, -0.000937, 28.465938], [-0.0, -0.002187, 36.451004], [-0.0, -0.003437, 44.43607], [2.741, 2.740063, 28.465938], [2.741, 2.738813, 36.451004], [2.741, 2.737563, 44.43607], [2.740327, -0.000625, 26.469672], [2.740327, -0.001875, 34.454738], [2.740327, -0.003125, 42.439804], [0.000673, 2.740375, 26.469672], [0.000673, 2.739125, 34.454738], [0.000673, 2.737875, 42.439804], [2.741673, -0.0, 22.477139], [2.741673, -0.00125, 30.462205], [2.741673, -0.0025, 38.447271], [2.741673, -0.00375, 46.432337], [5.481327, 2.73975, 30.462205], [5.481327, 2.7385, 38.447271], [5.481327, 2.73725, 46.432337]]}, "structure_after_relaxing_A": {"symbols": ["O", "O", "O", "O", "O", "O", "O", "O", "O", "O", "O", "O", "O", "O", "O", "O", "O", "O", "O", "O", "O", "O", "O", "O", "O", "O", "O", "O", "O", "O", "O", "O", "O", "Ti", "Ti", "Ti", "Ti", "Ti", "Ti", "Ti", "Ti", "Ti", "Ti", "Ti", "Ba", "Ba", "Ba", "Ba", "Ba", "Ba", "Ba", "Ba", "Ba", "Ba", "Ba", "O", "O", "O", "O", "O", "O", "O", "O", "O", "O", "O", "O", "O", "O", "O", "O", "O", "O", "O", "O", "O", "O", "O", "O", "O", "O", "O", "O", "O", "O", "O", "O", "O", "O", "O", "O", "O", "O", "O", "Ti", "Ti", "Ti", "Ti", "Ti", "Ti", "Ti", "Ti", "Ti", "Ti", "Ti", "Ti", "Ti", "Pb", "Pb", "Pb", "Pb", "Pb", "Pb", "Pb", "Pb", "Pb", "Pb", "Pb", "Pb", "Pb"], "cell": [[5.482, 0.0, 0.0], [0.0, 5.482, 0.0], [0.0, -0.004062, 48.428603]], "positions": [[1.397304, 1.317111, 48.435186], [1.370461, 1.370534, 8.173426], [1.36346, 1.375532, 16.344487], [4.111461, 1.370466, 8.173584], [4.105144, 1.374567, 16.343658], [1.376734, 4.066753, 48.445911], [1.370539, 4.111534, 8.173426], [1.364354, 4.115804, 16.343803], [4.111539, 4.111466, 8.173584], [4.105406, 4.115624, 16.343957], [5.48318, -0.003968, 2.05463], [5.481793, 0.000124, 10.216881], [5.47841, 0.001982, 18.383815], [2.743097, 2.737266, 2.054758], [2.741207, 2.741124, 10.216881], [2.737808, 2.743216, 18.384031], [1.374574, 1.364571, 4.092639], [1.370461, 1.370534, 12.260336], [1.346723, 1.388613, 20.423243], [4.114929, 1.364833, 4.093273], [4.111461, 1.370466, 12.260179], [4.090398, 1.388192, 20.422435], [1.373897, 4.105852, 4.093064], [1.370539, 4.111534, 12.260336], [1.345211, 4.125596, 20.420886], [4.115578, 4.105617, 4.092975], [4.111539, 4.111466, 12.260179], [4.075647, 4.141833, 20.433551], [0.000417, -0.00066, 6.134535], [0.000207, -0.000124, 14.303634], [2.741366, 2.740331, 6.13448], [2.740793, 2.740876, 14.303634], [2.740968, 2.791292, 22.445034], [-0.021818, 0.061288, 0.008908], [0.0, 0.0, 8.173505], [0.009385, -0.006882, 16.343317], [2.741, 2.741, 8.173505], [2.749914, 2.733766, 16.343732], [-0.00619, 0.008943, 4.091884], [0.0, 0.0, 12.260258], [0.043997, -0.023021, 20.425307], [2.73489, 2.749965, 4.091852], [2.741, 2.741, 12.260258], [2.770309, 2.706194, 20.427191], [2.737606, 0.007889, 2.053766], [2.740824, 5.7e-05, 10.216881], [2.748087, -0.006075, 18.387003], [-0.003305, 2.748916, 2.053724], [0.000176, 2.741057, 10.216881], [0.003452, 2.737934, 18.380092], [2.740191, 0.001097, 6.134192], [2.741176, -5.7e-05, 14.303634], [5.48118, 2.742094, 6.134187], [5.481824, 2.740943, 14.303634], [5.506367, 2.721963, 22.448123], [1.321365, 1.406205, 24.486194], [1.242185, 1.497263, 32.455206], [1.292156, 1.419674, 40.452215], [4.077969, 1.393698, 24.462064], [3.983185, 1.240612, 32.461736], [4.002366, 1.211002, 40.438242], [4.116968, 1.329306, 0.016064], [1.325733, 4.122897, 24.465206], [1.498815, 4.238263, 32.455206], [1.482802, 4.172353, 40.439886], [4.03782, 4.172436, 24.463188], [4.239815, 3.981612, 32.461736], [4.252213, 3.942483, 40.443703], [4.139546, 4.061231, 0.003831], [-0.072713, 0.033689, 26.467414], [0.005169, -0.001875, 34.454738], [0.0194, -0.077033, 42.442806], [2.680796, 2.795538, 26.466932], [2.735831, 2.739125, 34.454738], [2.774988, 2.667665, 42.442779], [1.369429, 1.353802, 28.457441], [1.498815, 1.239987, 36.454269], [1.459809, 1.248298, 44.442471], [4.139143, 1.455583, 28.471583], [4.239815, 1.496639, 36.447739], [4.152827, 1.351449, 44.445034], [1.255137, 4.053086, 28.473284], [1.242185, 3.980987, 36.454269], [1.326846, 4.00685, 44.442454], [3.975888, 4.229984, 28.465716], [3.983185, 4.237639, 36.447739], [4.116767, 4.073998, 44.447865], [5.415243, -0.001505, 22.445656], [5.437585, 0.023921, 30.465617], [5.476831, -0.0025, 38.447271], [5.517193, -0.073727, 46.442586], [2.700468, 2.764405, 30.465615], [2.746169, 2.7385, 38.447271], [2.763797, 2.664286, 46.442738], [0.071526, -0.034562, 24.470002], [0.0, -0.001562, 32.458471], [-0.022702, 0.059818, 40.443423], [2.795991, 2.693767, 24.468026], [2.741, 2.739438, 32.458471], [2.726008, 2.802485, 40.44347], [2.719139, 2.801921, 0.008619], [0.066234, -0.040388, 28.465843], [0.0, -0.002187, 36.451004], [-0.024988, 0.080339, 44.442797], [2.812596, 2.707709, 28.466329], [2.741, 2.738813, 36.451004], [2.712687, 2.820521, 44.44362], [2.891601, -0.107613, 26.447503], [2.740327, -0.001875, 34.454738], [2.682657, 0.154956, 42.444112], [0.151653, 2.63844, 26.483534], [0.000673, 2.739125, 34.454738], [-0.064314, 2.894978, 42.447622], [2.863118, -0.094319, 22.442306], [2.827017, -0.050546, 30.462932], [2.741673, -0.0025, 38.447271], [2.671433, 0.159037, 46.442992], [5.571991, 2.684956, 30.464492], [5.481327, 2.7385, 38.447271], [5.414521, 2.901576, 46.442315]]}}, "run_times": ["r²SCAN relaxation of a strained layer in the DFT code, 4 runs (20 atoms): 25 to 41 s each on 16 vCPUs (AMD EPYC, Intel Xeon).", "r²SCAN bands and permittivity of a strained layer in the DFT code, 2 runs (20 atoms): 71 to 101 s each on 16 vCPUs (Intel Xeon).", "r²SCAN, HSE06, dielectric-dependent hybrid and spin–orbit levels of a strained layer in the DFT code, 2 runs (20 atoms): 126 to 190 s each on 16 vCPUs (Intel Xeon).", "r²SCAN relaxation of the superlattice (120 atoms): 375 s on 16 vCPUs (Intel Xeon)."]}